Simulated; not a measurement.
{"formula": "Sm2SCl4", "space_group": "C2/c", "property": "dielectric response", "method": {"name": "r²SCAN perturbation theory, at 0 K", "program": "our DFT code", "known_error": "In our tests against measurements, in r²SCAN, electronic permittivities of main-group and closed-shell compounds were typically 4% too high (65 crystals), and static ones under 20 were 4% off (85, mostly measured at room temperature), but no tested crystal had 4f in the core without being an oxide."}, "notes": ["The indices and the reflectance, at normal incidence, hold well below the gap and above the vibrations, and the polarisability is by Clausius and Mossotti's relation. A single permittivity is a mean over directions, and the single index and the reflectance follow from the mean electronic permittivity. The principal indices are listed lowest first, and the birefringence is their spread.", "Tensors have x along a and y in the plane of a and b, and a Born tensor is that of the atom at its site's listed position, with a row for each direction of the field. An element's sites are numbered in the structure's order.", "The listed frequencies are harmonic, at Γ and transverse, with each degenerate set given once. Stability away from Γ wasn't calculated.", "The remaining notes are on the crystal's structure and ground state.", "Sm is calculated as trivalent, with its 4f electrons held in the core, so their moment and levels are left out. Its PAW file is pslibrary's, regenerated with an added f projector that was set by agreement with VASP.", "Sm's empty 4f level may really lie below the conduction band, and narrow the gap.", "The gap in r²SCAN is usually too narrow, unless a real 4f level lies inside it."], "structure": {"cell": {"a": 15.259, "b": 6.429, "c": 7.032, "beta": 98.06}, "sites": [["Sm", "8f", 0.1073, 0.2072, 0.0778], ["S", "4e", 0, 0.9347, 0.25], ["Cl", "8f", 0.0885, 0.3952, 0.4245], ["Cl", "8f", 0.2202, 0.0804, 0.8198]], "relaxed_in": "r²SCAN", "starting_structure": "a measured one from the Crystallography Open Database"}, "values": {"static_permittivity": 11.8, "electronic_permittivity": 4.24, "ionic_permittivity": 7.6, "refractive_index": 2.06, "principal_refractive_indices": [2.029, 2.045, 2.104], "birefringence": 0.075, "reflectance_below_the_gap": 0.12, "electronic_polarisability_Å3_per_formula_unit": 21.2, "static_permittivity_tensor": [[12.9, 0, 1.1], [0, 11.5, 0], [1.1, 0, 11.1]], "electronic_permittivity_tensor": [[4.18, 0, -0.02], [0, 4.12, 0], [-0.02, 0, 4.42]], "born_charges_e": [{"site": "Sm", "mean": 3.96, "tensor": [[3.81, 0.27, -0.06], [0.19, 3.86, 0.18], [-0.06, -0.16, 4.22]]}, {"site": "S", "mean": -2.24, "tensor": [[-1.96, 0, -0.18], [0, -1.83, 0], [-0.24, 0, -2.94]]}, {"site": "Cl1", "mean": -1.44, "tensor": [[-0.95, -0.12, 0.17], [-0.08, -1.85, -0.68], [0.25, -0.76, -1.51]]}, {"site": "Cl2", "mean": -1.4, "tensor": [[-1.88, -0.42, -0.02], [-0.43, -1.1, -0.52], [-0.07, -0.57, -1.24]]}], "infrared_active_frequencies_cm-1": [70, 74, 92, 106, 117, 118, 137, 139, 157, 172, 175, 195, 216, 221, 227, 238, 280, 306], "permittivity_that_each_adds": [0.09, 1.37, 0.8, 0.66, 0.01, 0.25, 0.44, 0.53, 0.52, 0.49, 0.01, 0.74, 0.18, 0.81, 0.42, 0.22, 0.01, 0.07], "other_optical_frequencies_cm-1": [58, 74, 83, 84, 96, 98, 118, 135, 147, 149, 153, 164, 179, 191, 207, 225, 228, 246, 262, 281, 308], "highest_polar_longitudinal_frequency_cm-1": 328}, "ground_state": {"method": "r²SCAN", "program": "our DFT code", "energy_above_hull_meV_per_atom": 2, "magnetic_order_without_4f_moments": "none"}, "notes_on_the_results": {"notes": ["Of the 7.60 that the ions add to the mean permittivity, 1.37 comes from the vibration at 74 cm⁻¹ (kinetic energy 61% Cl and 38% Sm), 0.81 from that at 221 cm⁻¹ (74% Cl, 14% Sm and 13% S) and 0.80 from that at 92 cm⁻¹ (86% Cl and 13% Sm). The polar vibrations' mean frequency, weighted by what each adds and taken over inverse squares, is 116 cm⁻¹.", "The lowest optical vibration's kinetic energy is 84% Sm and 15% Cl, and the highest one's 93% S.", "The structure's symmetry forbids piezoelectricity."]}, "run_times": {"this_property": ["Our DFT code, r²SCAN DFPT Γ-point phonons, permittivity and Born charges with their ground state (14 atoms, 30 k-points, 48-point k-mesh for the field's response in a reduced basis, 240-point k-mesh for the sum of the electric susceptibility): 4.4 min on 16 vCPUs (AMD EPYC)."]}}